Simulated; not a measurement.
{"formula": "MgAg4Zn2", "space_group": "I4/mmm", "property": "electric field gradients and quadrupole couplings", "method": {"name": "r²SCAN", "program": "dft", "known_error": "In our tests on 74 crystals, 83 quadrupole couplings of various elements lay typically 10% from the measured ones, and within 25% four times in five, though small ones can be far off."}, "notes": ["The gradients are for atoms at rest. Vzz is the tensor's principal value of largest size. A coupling is the size of eQVzz/h, for the isotope's tabulated quadrupole moment Q (Stone, IAEA, INDC(NDS)-0833, 2021)."], "caution": "Some of these results are doubtful; see the notes after them.", "values": {"sites": {"Mg": {"Vzz_1e21_V_per_m2": 0.46, "asymmetry": 0.03, "isotope": "25Mg", "quadrupole_coupling_size_MHz": 2.23, "highest_NQR_line_MHz": 0.668}, "Ag": {"Vzz_1e21_V_per_m2": 6.07, "asymmetry": 0.47}, "Zn": {"Vzz_1e21_V_per_m2": -1.23, "asymmetry": 0.0, "Vzz_axis": "along c (towards a neighbouring Zn)", "isotope": "67Zn", "quadrupole_coupling_size_MHz": 3.63, "highest_NQR_line_MHz": 1.09}}}, "structure": {"cell": {"a": 6.772, "c": 5.272}, "sites": [["Mg", "2a", 0, 0, 0], ["Ag", "8h", 0.2959, 0.2959, 0], ["Zn", "4d", 0, 0.5, 0.25]], "relaxed_in": "r²SCAN", "starting_structure": "a calculated one from the Alexandria database"}, "ground_state": {"method": "r²SCAN", "program": "dft", "energy_above_hull_meV_per_atom": 77, "magnetic_order": "none"}, "notes_on_the_results": {"notes": ["At Zn, a coarser mesh of k-points changes the gradient by 9%.", "At Mg and Ag, a coarser mesh of k-points may change the gradient by up to a quarter, or by 0.04 × 10²¹ V/m² where it is small.", "The remaining notes are on the crystal's structure and ground state.", "The crystal's relaxation began in space group C2/m with 7 atoms in the primitive cell, and ended within 0.03 Å of the higher symmetry of space group I4/mmm."]}, "run_times": {"this_property": ["r²SCAN single point with electric field gradients, 2 runs (7 atoms): 10 s (1,536 k-points) and 21 s (3,456 k-points) on 16 vCPUs (AMD EPYC)."]}}